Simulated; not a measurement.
{"formula": "Ti6WRu5", "space_group": "Immm", "property": "electric field gradients and quadrupole couplings", "method": {"name": "r²SCAN", "program": "dft", "known_error": "In our tests on 74 crystals, 83 quadrupole couplings of various elements lay typically 10% from the measured ones, and within 25% four times in five, though small ones can be far off."}, "notes": ["The gradients are for atoms at rest. Vzz is the tensor's principal value of largest size. A coupling is the size of eQVzz/h, for the isotope's tabulated quadrupole moment Q (Stone, IAEA, INDC(NDS)-0833, 2021). A site's number counts its element's sites in the structure's order.", "Spin–orbit coupling is left out, which can move the gradients at and beside W. In our tests it moved some heavy elements' by next to nothing, and Bi's in Bi₂Se₃ by over half."], "caution": "Some of these results are doubtful; see the notes after them.", "values": {"sites": {"Ti1": {"Vzz_1e21_V_per_m2": -0.74, "asymmetry": 0.73, "Vzz_axis": "along a", "isotope": "49Ti", "quadrupole_coupling_size_MHz": 4.4, "highest_NQR_line_MHz": 0.89}, "Ti2": {"Vzz_1e21_V_per_m2": -0.54, "asymmetry": 0.17, "Vzz_axis": "along its bonds to Ru and W", "isotope": "49Ti", "quadrupole_coupling_size_MHz": 3.25, "highest_NQR_line_MHz": 0.694}, "W": {"Vzz_1e21_V_per_m2": null}, "Ru1": {"Vzz_1e21_V_per_m2": -4.71, "asymmetry": 0.28, "isotope": "101Ru", "quadrupole_coupling_size_MHz": 52.4, "highest_NQR_line_MHz": 15.5}, "Ru2": {"Vzz_1e21_V_per_m2": 2.28, "asymmetry": 0.35, "isotope": "101Ru", "quadrupole_coupling_size_MHz": 25.3, "highest_NQR_line_MHz": 7.43}, "Ru3": {"Vzz_1e21_V_per_m2": -0.36, "asymmetry": 0.8, "isotope": "101Ru", "quadrupole_coupling_size_MHz": 3.95, "highest_NQR_line_MHz": 1.08}}}, "structure": {"cell": {"a": 4.359, "b": 6.159, "c": 13.073}, "sites": [["Ti", "4g", 0, 0.2514, 0], ["Ti", "8l", 0, 0.2498, 0.3329], ["W", "2b", 0, 0.5, 0.5], ["Ru", "2c", 0.5, 0.5, 0], ["Ru", "4i", 0, 0, 0.1681], ["Ru", "4j", 0.5, 0, 0.3331]], "relaxed_in": "r²SCAN", "starting_structure": "a calculated one from the Alexandria database"}, "ground_state": {"method": "r²SCAN", "program": "dft", "energy_above_hull_meV_per_atom": 39, "magnetic_order": "none"}, "notes_on_the_results": {"notes": ["In 10²¹ V/m², Vzz comes out as +1.3 (asymmetry 0.48) at W. That isn't given as a value, since it changes much with the k-points.", "At Ti1, a coarser mesh of k-points changes the gradient by 11%.", "At Ti2, a coarser mesh of k-points changes the gradient by 14%.", "At Ru1, Ru2 and Ru3, a coarser mesh of k-points may change the gradient by up to a quarter, or by 0.04 × 10²¹ V/m² where it is small."]}, "run_times": {"this_property": ["r²SCAN single point with electric field gradients (12 atoms, 1,125 k-points): 22 s on 16 vCPUs (AMD EPYC).", "r²SCAN single point with electric field gradients (12 atoms, 480 k-points): 28 s on 4 vCPUs (AMD EPYC).", "Together these used 7.7 vCPU-minutes."]}}